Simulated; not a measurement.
{"material": "amorphous SiO₂/largely crystalline HfO₂ with an oxide layer of 50% Ba and 50% Y", "family": "dipole layers between amorphous silica and largely crystalline hafnia", "design": {"dopant": "Y", "codopant": "Ba", "share": 50}, "added_cations_1e14_per_cm2": {"Ba": 3.63, "Y": 3.63}, "method": "Learned potentials made this structure. NEP89 quenched the two films, and PET-MAD relaxed them, and then, with every mass set to 25 u, melted the middle of the stack at 5000 K, held it at 3200 K for 4.5 ps, cooled it to 1400 K in 9 ps and then to 100 K, and relaxed it. r²SCAN at 500 eV (PAW, Γ point, dipole correction) then relaxed it for up to 12 steps, towards 0.12 eV/Å. Atoms tagged 0 stayed where the potentials put them, and those tagged 2 moved as one body. The undoped stacks' and crystalline oxides' values were calculated beforehand in the DFT code, with the same PAW files. A threshold shift is the vacuum step of a blank, which is the same stack with a layer of HfO₂, less this stack's.", "check_against_measurements": "This method missed its check: for six elements, differences between mean shifts were 0.32 V off, where 0.25 was allowed and predicting no change gives 0.44. That supports a large change's direction, and not its size. The other quantities are unchecked. No measured shift was compared for Ba. Measured with Y alone, in other stacks: −0.14 V for 0.1 nm of its oxide, and −0.22 V for 0.7 nm (Zheng et al., IEEE Transactions on Electron Devices, 2022).", "limits": "There is no silicon channel, gate metal or fixed charge, and the layer was put at the interface by hand. The potentials have no explicit long-range electrostatics. PET-MAD's energies favour large dipoles more than r²SCAN's do, so it probably exaggerates differences between layers. The slab's free faces can set its gap. The melt's height is fixed by an assumed volume for each oxide, which the added thickness mostly repeats.", "note": "This is one small glass. Its step scatters from glass to glass by 0.6 to 1.2 V, depending on the layer, so only the mean of many is a prediction. A state's shares are as the DFT code divides it among the atoms, and another division would give other shares.", "zero_of_the_shifts": "The blank only adds HfO₂ to HfO₂, which should shift nothing, yet its vacuum step lies 0.26 ± 0.05 V from that of the stack with no layer, for an unknown cause. So the zero of these shifts is unsure by about that much, and those from the blank were mostly more negative than the measured ones.", "threshold_shift_of_all_cells_V": {"mean": -1.091, "standard_error": 0.063, "cells": 128, "mean_from_the_stack_with_no_layer": -0.827}, "r2SCAN": {"vacuum_step_hafnia_less_silica_eV": -0.986, "slab_gap_eV": 3.9, "highest_filled_state_shares": {"O": 0.93, "Si": 0.04, "Hf": 0.0, "Y": 0.0, "Ba": 0.02}, "lowest_empty_state_shares": {"O": 0.52, "Si": 0.03, "Hf": 0.33, "Y": 0.07, "Ba": 0.05}, "threshold_shift_V": 0.19, "largest_force_left_eV_per_angstrom": 0.118, "dopants": {"Ba": {"effective_coordination_number": 5.09, "oxygen_bond_angstrom": 2.655, "share_of_its_oxygens_on_Si": 0.84, "share_of_its_oxygens_on_Hf": 0.16}, "Y": {"effective_coordination_number": 5.54, "oxygen_bond_angstrom": 2.274, "share_of_its_oxygens_on_Si": 0.64, "share_of_its_oxygens_on_Hf": 0.45}}, "Si_O_Si_bridges": 38, "oxygens_on_one_Si": 20, "O_O_bonds": 0}, "structure_from_the_learned_potentials": {"cell_angstrom": [10.5, 10.5, 29.0], "elements": "O Si O O Si O O O Si O O O Si Si O O Si O O Si Si Si O O O O O O O Si Si O O Si O Si Si O Si O O O O O O O Si O O Si O Si O Si O Si O O O Si O O O Si O O Si Si O O O O O O Hf O O Hf O Hf O Hf O O Hf O O O O O O Hf O O Hf Hf O O Hf O Hf O O O O O O Hf Hf Hf O Hf O Hf Hf O Hf O O O O Hf O O O Hf Hf O O Hf O O O Hf O O Hf O O O Hf O O O O Y Y O Ba O Y O Ba Y O O O Ba Ba O O O", "tags": "111010011110011110000000011011011100110100001000111110100110100100001011222122221211212122112121111122112111112221121122112212211222121112221221111111111111111111", "positions_angstrom": [[7.155, 9.803, 12.261], [1.824, 9.368, 17.04], [5.927, 6.115, 9.02], [5.727, 4.44, 7.184], [3.134, 7.339, 11.285], [9.86, 3.636, 5.785], [4.069, 10.345, 7.523], [7.562, 7.575, 10.207], [4.824, 2.915, 16.208], [6.823, 3.7, 9.474], [3.823, 6.224, 12.192], [3.89, 1.062, 5.181], [5.192, 7.603, 5.969], [6.466, 2.249, 10.176], [1.573, 2.996, 10.991], [3.216, 5.712, 8.934], [1.628, 6.059, 9.133], [2.062, 2.992, 5.534], [9.553, 6.292, 5.943], [6.739, 4.906, 8.342], [4.602, 10.347, 5.978], [10.162, 10.208, 6.411], [0.714, 2.523, 7.721], [4.682, 3.587, 5.097], [3.867, 2.398, 7.439], [9.574, 0.322, 12.501], [2.097, 0.581, 12.062], [0.279, 1.008, 5.613], [9.692, 2.777, 9.655], [8.365, 8.532, 9.276], [3.622, 2.554, 5.82], [1.714, 7.201, 10.353], [6.2, 3.425, 15.56], [8.329, 0.063, 11.49], [6.201, 0.14, 6.146], [4.479, 6.776, 8.812], [10.384, 6.782, 14.572], [0.737, 0.811, 9.902], [4.22, 1.172, 8.465], [3.275, 1.194, 9.782], [7.399, 4.626, 5.209], [4.439, 8.884, 5.271], [8.222, 4.952, 7.656], [5.248, 6.187, 5.174], [5.723, 1.334, 9.013], [1.017, 6.368, 7.65], [5.783, 4.693, 5.592], [9.318, 7.638, 8.278], [9.241, 5.676, 14.109], [8.849, 4.293, 13.199], [2.688, 8.519, 12.302], [1.966, 1.443, 10.736], [9.872, 4.177, 11.928], [8.778, 4.847, 6.109], [7.767, 1.329, 10.614], [7.301, 9.563, 6.648], [8.658, 9.953, 5.87], [9.045, 3.111, 14.294], [1.37, 6.061, 14.72], [10.303, 7.266, 7.034], [5.488, 2.335, 11.436], [10.142, 0.188, 7.965], [4.367, 7.405, 7.339], [0.147, 3.722, 10.61], [7.586, 9.566, 8.251], [0.325, 8.695, 6.38], [10.347, 1.604, 8.732], [0.586, 2.57, 6.105], [0.624, 4.972, 9.724], [6.732, 8.081, 6.246], [9.162, 9.535, 10.379], [4.232, 7.8, 10.093], [8.77, 9.546, 21.889], [5.27, 6.824, 22.088], [1.771, 8.298, 23.474], [5.028, 3.023, 17.876], [3.512, 1.902, 23.898], [0.017, 0.461, 22.368], [5.263, 4.294, 21.891], [0.017, 5.71, 22.375], [6.974, 2.94, 19.768], [5.272, 8.297, 23.478], [10.471, 5.587, 19.973], [1.892, 5.844, 18.169], [7.018, 0.46, 22.375], [2.014, 0.195, 18.024], [7.016, 1.899, 23.903], [7.042, 0.227, 20.193], [0.02, 9.593, 23.841], [1.768, 6.823, 22.086], [6.929, 8.223, 20.229], [8.834, 3.948, 19.63], [1.767, 1.574, 22.082], [0.06, 4.783, 16.735], [8.764, 3.046, 23.479], [1.854, 9.534, 19.823], [1.039, 8.425, 18.173], [3.508, 8.262, 19.68], [7.228, 1.333, 18.265], [5.208, 0.376, 18.424], [1.764, 3.045, 23.475], [7.023, 9.593, 23.851], [8.748, 0.092, 18.229], [0.086, 3.052, 19.834], [3.52, 7.154, 23.898], [0.042, 10.263, 20.286], [3.537, 2.939, 20.005], [5.265, 4.129, 19.753], [2.078, 4.784, 16.327], [3.802, 6.837, 18.19], [0.017, 1.899, 23.899], [3.518, 5.71, 22.373], [8.769, 6.824, 22.087], [3.485, 1.665, 18.446], [1.729, 4.202, 19.669], [8.767, 1.576, 22.086], [10.326, 6.497, 17.916], [8.552, 2.803, 17.805], [3.522, 9.596, 23.849], [0.021, 7.151, 23.902], [7.01, 0.611, 16.369], [8.703, 9.461, 19.799], [5.275, 9.544, 21.893], [5.268, 1.572, 22.089], [8.441, 5.417, 18.063], [8.771, 8.297, 23.476], [7.017, 5.709, 22.376], [7.022, 5.45, 20.296], [2.232, 3.25, 17.84], [3.517, 0.46, 22.372], [7.008, 4.342, 23.852], [1.774, 9.545, 21.888], [3.575, 3.692, 15.462], [5.264, 3.048, 23.477], [3.495, 6.262, 16.248], [8.91, 7.799, 18.687], [5.288, 9.396, 19.797], [8.759, 4.296, 21.894], [7.022, 7.15, 23.903], [1.765, 4.294, 21.892], [7.075, 6.812, 18.822], [0.01, 4.342, 23.848], [3.513, 4.345, 23.849], [3.424, 0.284, 20.221], [3.301, 8.688, 16.9], [0.592, 9.369, 11.837], [5.246, 9.896, 16.297], [3.565, 5.507, 20.131], [4.678, 10.426, 12.211], [5.635, 8.166, 18.026], [2.916, 7.853, 14.638], [7.356, 4.643, 12.759], [9.306, 0.265, 15.164], [8.388, 4.095, 16.137], [4.772, 8.907, 14.416], [1.302, 9.52, 15.556], [4.197, 1.377, 16.243], [4.899, 4.06, 13.098], [6.841, 7.207, 12.395], [9.918, 7.307, 16.05], [5.42, 5.622, 18.303], [10.495, 7.982, 13.476]]}, "structure_after_r2SCAN": {"cell_angstrom": [10.5, 10.5, 29.0], "elements": "O Si O O Si O O O Si O O O Si Si O O Si O O Si Si Si O O O O O O O Si Si O O Si O Si Si O Si O O O O O O O Si O O Si O Si O Si O Si O O O Si O O O Si O O Si Si O O O O O O Hf O O Hf O Hf O Hf O O Hf O O O O O O Hf O O Hf Hf O O Hf O Hf O O O O O O Hf Hf Hf O Hf O Hf Hf O Hf O O O O Hf O O O Hf Hf O O Hf O O O Hf O O Hf O O O Hf O O O O Y Y O Ba O Y O Ba Y O O O Ba Ba O O O", "tags": "111010011110011110000000011011011100110100001000111110100110100100001011222122221211212122112121111122112111112221121122112212211222121112221221111111111111111111", "positions_angstrom": [[7.256, 10.001, 12.328], [1.684, 9.499, 16.481], [5.926, 6.114, 9.024], [5.727, 4.44, 7.184], [3.032, 7.441, 11.181], [9.86, 3.636, 5.785], [4.069, 10.345, 7.523], [7.493, 7.671, 10.228], [4.622, 3.109, 15.732], [6.818, 3.697, 9.44], [3.582, 6.394, 12.246], [3.89, 1.062, 5.181], [5.192, 7.603, 5.969], [6.469, 2.249, 10.1], [1.605, 3.074, 10.89], [3.229, 5.695, 8.947], [1.636, 6.058, 9.099], [2.062, 2.992, 5.534], [9.553, 6.292, 5.943], [6.739, 4.906, 8.342], [4.602, 10.347, 5.978], [10.162, 10.208, 6.411], [0.714, 2.523, 7.721], [4.682, 3.587, 5.097], [3.867, 2.398, 7.439], [9.632, 0.597, 12.351], [2.169, 0.739, 12.083], [0.279, 1.008, 5.613], [9.682, 2.778, 9.629], [8.368, 8.55, 9.285], [3.622, 2.554, 5.82], [1.668, 7.236, 10.25], [5.986, 3.693, 15.116], [8.374, 0.187, 11.428], [6.201, 0.14, 6.146], [4.479, 6.776, 8.812], [10.181, 6.936, 14.23], [0.771, 0.841, 9.903], [4.22, 1.172, 8.465], [3.283, 1.209, 9.764], [7.399, 4.626, 5.209], [4.439, 8.884, 5.271], [8.222, 4.952, 7.656], [5.248, 6.187, 5.174], [5.736, 1.311, 8.956], [1.017, 6.368, 7.65], [5.783, 4.693, 5.592], [9.318, 7.638, 8.278], [9.078, 5.732, 13.87], [8.73, 4.355, 12.927], [2.611, 8.692, 12.102], [1.998, 1.516, 10.729], [9.91, 4.249, 11.828], [8.778, 4.847, 6.109], [7.782, 1.36, 10.475], [7.301, 9.563, 6.648], [8.658, 9.953, 5.87], [8.844, 3.181, 14.031], [1.192, 6.31, 14.377], [10.303, 7.266, 7.034], [5.482, 2.292, 11.343], [10.142, 0.188, 7.965], [4.367, 7.405, 7.339], [0.157, 3.75, 10.524], [7.586, 9.566, 8.251], [0.325, 8.695, 6.38], [10.347, 1.604, 8.732], [0.586, 2.57, 6.105], [0.603, 4.984, 9.631], [6.732, 8.081, 6.246], [9.163, 9.592, 10.36], [4.199, 7.829, 10.052], [8.581, 9.808, 21.387], [5.082, 7.085, 21.586], [1.583, 8.559, 22.972], [4.82, 3.241, 17.396], [3.324, 2.164, 23.396], [-0.171, 0.723, 21.866], [5.075, 4.556, 21.389], [-0.171, 5.972, 21.873], [6.761, 3.182, 19.312], [5.084, 8.559, 22.976], [10.292, 5.815, 19.523], [1.716, 6.028, 17.71], [6.83, 0.721, 21.873], [1.879, 0.347, 17.447], [6.828, 2.161, 23.401], [6.862, 0.475, 19.709], [-0.168, 9.854, 23.339], [1.58, 7.085, 21.584], [6.753, 8.47, 19.764], [8.637, 4.191, 19.189], [1.579, 1.835, 21.58], [-0.128, 4.971, 16.331], [8.576, 3.308, 22.977], [1.668, 9.761, 19.302], [0.893, 8.603, 17.656], [3.328, 8.508, 19.203], [7.007, 1.578, 17.827], [5.022, 0.601, 17.965], [1.576, 3.307, 22.973], [6.835, 9.855, 23.349], [8.513, 0.299, 17.708], [-0.108, 3.285, 19.385], [3.332, 7.415, 23.396], [-0.137, 10.514, 19.761], [3.341, 3.183, 19.511], [5.072, 4.355, 19.269], [1.892, 4.927, 15.89], [3.628, 7.014, 17.766], [-0.172, 2.16, 23.397], [3.33, 5.972, 21.871], [8.581, 7.086, 21.585], [3.284, 1.866, 17.949], [1.532, 4.398, 19.202], [8.579, 1.838, 21.584], [10.164, 6.702, 17.48], [8.376, 3.013, 17.401], [3.334, 9.857, 23.347], [-0.167, 7.413, 23.4], [6.771, 0.939, 15.92], [8.53, 9.711, 19.306], [5.087, 9.806, 21.391], [5.08, 1.834, 21.587], [8.266, 5.643, 17.629], [8.583, 8.559, 22.974], [6.829, 5.97, 21.874], [6.856, 5.69, 19.819], [2.004, 3.41, 17.368], [3.329, 0.721, 21.87], [6.82, 4.603, 23.35], [1.586, 9.806, 21.386], [3.353, 3.834, 14.969], [5.076, 3.309, 22.975], [3.409, 6.31, 15.862], [8.776, 8.013, 18.285], [5.107, 9.614, 19.315], [8.57, 4.558, 21.392], [6.834, 7.411, 23.401], [1.576, 4.556, 21.39], [6.916, 7.062, 18.368], [-0.178, 4.603, 23.346], [3.325, 4.606, 23.347], [3.19, 0.544, 19.708], [3.163, 8.809, 16.395], [0.569, 9.573, 11.82], [5.118, 10.087, 15.862], [3.393, 5.765, 19.634], [4.75, 10.365, 11.878], [5.471, 8.399, 17.564], [3.022, 7.81, 14.239], [7.294, 4.739, 12.38], [9.155, 0.609, 14.955], [8.166, 4.317, 15.767], [4.895, 8.88, 14.074], [1.167, 9.6, 14.991], [4.016, 1.566, 15.784], [4.823, 4.211, 12.695], [7.209, 7.438, 12.604], [9.636, 7.503, 15.654], [5.278, 5.848, 17.848], [10.071, 8.02, 13.036]]}, "run_times": ["melt and quench of 2 cells with the learned potential PET-MAD, 64 runs (162 atoms): 2,029 to 4,530 s each on 4 vCPUs (AMD EPYC, Intel Xeon).", "r²SCAN relaxation, 128 runs (162 atoms): 105 to 1,453 s each on 16 vCPUs (AMD EPYC, Intel Xeon).", "HSE06 single point, 4 runs (162 atoms): 361 to 460 s each on 16 vCPUs (AMD EPYC)."]}